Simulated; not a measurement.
{"formula": "YMn2Si2", "space_group": "I4/mmm", "property": "surface energy and work function", "of": {"face": "(0 0 1)", "terminations": ["Y, with Si at 1.24 Å beneath it as cut", "Si, with 2 Mn at 1.38 Å beneath it as cut"]}, "method": {"name": "r²SCAN on a slab", "program": "dft", "known_error": "In our r²SCAN tests on four faces of Fe and Ni, work functions were 0.25 to 1.0 eV too low, and Fe's mean surface energy matched measurement; other magnets' are untested."}, "notes": ["The slab was started in the crystal's magnetic order, and no other was tried at the face.", "The surface stress is rough: in our test on one face of a metal, it went from 0.8 to 1.9 N/m with the mesh and the thickness.", "The moments are sizes, for each element's outermost atoms, however deep those lie. Each is within a sphere whose radius is about 0.4 of its atom's shortest bond, so a change in that bond at the face changes the value by that alone.", "The cut breaks 26.5 Y–Mn (3.26 Å), 26.5 Y–Si (3.01 Å) and 6.6 Si–Si (2.47 Å) bonds per nm², for the two new faces together.", "The slab's two sides differ, so its energy and stress are their means, and any pair of numbers is in the order of the terminations.", "The slab is bare and stoichiometric. A learned potential (PET-OMat) chose its cut and starting positions, from which r²SCAN relaxed it, with its middle held. A reconstruction may have been missed, and no other thickness was tried.", "The remaining notes are on the crystal's structure and ground state.", "r²SCAN can give a metal moments that are too large, or that the real one lacks, and can choose the wrong order."], "structure": {"cell": {"a": 3.882, "c": 10.486}, "sites": [["Y", "2a", 0, 0, 0], ["Mn", "4d", 0, 0.5, 0.25], ["Si", "4e", 0, 0, 0.3821]], "relaxed_in": "r²SCAN", "starting_structure": "a calculated one from the Materials Project", "slab": {"atoms": 10, "thickness_A": 10.5, "surface_cell": {"a": 3.88, "b": 3.88, "gamma": 90.0}}}, "values": {"mean_surface_energy_J_per_m2": 1.91, "work_function_eV": [3.03, 4.63], "mean_tensile_surface_stress_averaged_over_directions_N_per_m": -0.1, "outer_atoms_move_out_from_slab_middle_A": [{"Y": -0.26}, {"Si": -0.06}], "moment_within_spheres_of_topmost_atoms_μB": [{"Mn": 2.25}, {"Mn": 2.69}], "their_moment_within_spheres_in_the_crystal_μB": [{"Mn": 2.37}, {"Mn": 2.37}]}, "ground_state": {"method": "r²SCAN", "program": "dft", "energy_above_hull_meV_per_atom": 0, "magnetic_order": "antiferromagnetic"}, "notes_on_the_results": {"notes": ["Another cut of this face gives 1.96 J/m²."]}, "run_times": {"this_property": ["The learned potential PET-OMat, first guess at the structure, which DFT may not use (10 atoms): 14 s on 4 vCPUs (AMD EPYC).", "The learned potential PET-OMat, screening and relaxations of candidate slabs, 3 runs (at most 96 atoms): from 40 s (1 face) to 1.8 min (13 faces) on 16 vCPUs, summing to 3.8 min.", "r²SCAN relaxation in a fixed cell, 2 runs (spin-polarised, cell with vacuum, 5 steps): 67 s (10 atoms, 100 k-points) and 3.3 min (20 atoms, 50 k-points) on 4 vCPUs (Intel Xeon 6975P-C).", "r²SCAN relaxation in a fixed cell, 3 runs (spin-polarised, cell with vacuum): from 2.1 min to 2.9 min (both of those: 30 atoms, 40 k-points, 5 steps) on 16 vCPUs (Intel Xeon), summing to 7.4 min.", "r²SCAN single point, 6 runs (spin-polarised): from 36 s (10 atoms, 1,372 k-points) to 5.3 min (20 atoms, 98 k-points, cell with vacuum) on 4 vCPUs, summing to 18 min.", "r²SCAN single point, 3 runs (spin-polarised, cell with vacuum): from 82 s to 3.6 min (both of those: 30 atoms, 70 k-points) on 16 vCPUs (Intel Xeon), summing to 7.5 min.", "Together these used 6.5 vCPU-hours.", "These runs were for 5 cuts of its faces together."]}}